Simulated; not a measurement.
{"formula": "Ti3Co2Au", "space_group": "P4/mmm", "property": "relaxed structure and formation energy", "method": {"name": "r²SCAN", "program": "our DFT code", "known_error": "On magnetic metals in our tests, it missed measured formation enthalpies by 0.08 eV per atom and volumes by 2% on average. Its competing phases and elements may have used any of our builds. Put on one zero, their energies agreed within 0.13 meV per atom in nine of ten, but about one magnetic run in fifty ended in another state."}, "notes": ["A learned potential took the relaxation's first steps, and DFT finished it. No distortion of lower symmetry was looked for, except any that an order of spins or orbitals brings, so the crystal may be unstable against one.", "The values with spin–orbit coupling rest on a further run, with no atom moved and the spins started along c. All the others leave it out. In our tests on six compounds, our DFT code and VASP differed by 0.01 eV per atom on average in the coupling's effect on the formation energy.", "The hull is built from a list of measured and predicted phases of these elements, in the same method. Most of those were relaxed by a learned potential and then loosely by DFT, which in a few left the potential's cell as it was.", "In our tests the cohesive energies of 22 transition metals missed by 0.4 eV per atom on average, and a compound carries its elements' errors in proportion.", "The states at the Fermi level are averaged over about 0.1 eV.", "A label such as Ti1 counts that element's sites, in the structure's order.", "The formation energy is relative to ω-Ti (lower in r²SCAN than its usual form), ferromagnetic fcc Co (lower in r²SCAN than its usual form) and fcc Au.", "Our list of phases has no other structure of this formula, so none was compared.", "r²SCAN puts the magnetic metals Cr, Fe and Co too low in energy beside many of their compounds, so one that has been made can seem unstable, most of all where that element is among its competing phases. In our tests, the formation energies of CoSb, Co₂P, Zr₂Co, HfCo₂, FeGe, FeSi and Cr₃Si lay about 0.1 to 0.2 eV per atom above measured ones, but those of Pt's alloys with Cr or Fe (CrPt₃, FePt, FePt₃ and Fe₃Pt) lay about as far below.", "r²SCAN can give a metal moments that are too large, or that the real one lacks, and can choose the wrong order."], "caution": "Some of these results are doubtful; see the notes after them.", "values": {"formation_energy_eV_per_atom": -0.374, "energy_above_hull_meV_per_atom": 57, "cohesive_energy_eV_per_atom": 4.86, "band_gap_eV": 0.0, "states_at_fermi_level_per_eV_per_atom": 0.72, "unenhanced_sommerfeld_coefficient_mJ_per_K2_per_mol_of_atoms": 1.7, "density_g_per_cm3": 8.74, "volume_Å3_per_atom": 14.52, "magnetic_order": "ferromagnetic", "kind_of_order_is_decided_in_this_method": false, "net_moment_μB_per_formula_unit": 2.59, "formation_energy_with_spin_orbit_eV_per_atom": -0.386, "band_gap_with_spin_orbit_eV": 0.0, "states_at_fermi_level_with_spin_orbit_per_eV_per_atom": 0.74, "dimensions_of_bonding": 3, "is_polar": false, "nearest_neighbours_Å": {"Ti–Co": 2.56, "Ti–Au": 2.87}, "neighbours": {"Ti1": "8 Co at 2.56 Å and 6 Ti (4 at 2.95 and 2 at 3.04 Å)", "Ti2": "4 Co at 2.60 Å, 4 Au at 2.87 Å and 5 Ti (4 at 2.95 and 1 at 3.04 Å)", "Co": "8 Ti (4 at 2.56 and 4 at 2.60 Å) and 5 Co (4 at 2.95 and 1 at 2.96 Å)", "Au": "8 Ti at 2.87 Å and 4 Au at 2.95 Å [cuboctahedron]"}, "shortest_distances_of_other_pairs_Å": {"Co–Au": 3.53}, "lowest_mixture_of_other_formulas": [{"formula": "TiCo", "space_group": "Pm-3m", "share_of_atoms": 0.667, "formation_energy_eV_per_atom": -0.408, "structure_is_from": "the Materials Project"}, {"formula": "TiAu", "space_group": "Pmma", "share_of_atoms": 0.333, "formation_energy_eV_per_atom": -0.478, "structure_is_from": "the Materials Project"}], "energy_above_that_mixture_meV_per_atom": 57}, "structure": {"cell": {"a": 2.949, "c": 10.018}, "sites": [["Ti", "1a", 0, 0, 0], ["Ti", "2g", 0, 0, 0.3036], ["Co", "2h", 0.5, 0.5, 0.1479], ["Au", "1d", 0.5, 0.5, 0.5]], "relaxed_in": "r²SCAN", "before_relaxation": {"source": "a calculated one from the Alexandria database", "space_group": "P4/mmm", "cell": {"a": 2.908, "c": 10.284}, "sites": [["Ti", "1a", 0, 0, 0], ["Ti", "2g", 0, 0, 0.301], ["Co", "2h", 0.5, 0.5, 0.1445], ["Au", "1d", 0.5, 0.5, 0.5]]}}, "notes_on_the_results": {"notes": ["The magnetic order is undecided, since the lowest states are too close to rank with confidence."]}, "run_times": {"relaxation_and_ground_state": ["The learned potential PET-OMat, first guess at the structure, which DFT may not use (6 atoms): 10 s on 4 vCPUs (AMD EPYC).", "Our DFT code, r²SCAN single point, 14 runs: from 8 s (6 atoms, 484 k-points, light settings) to 27 s (12 atoms, 242 k-points, spin-polarised, light settings) on 4 vCPUs (AMD EPYC), summing to 4.3 min.", "Our DFT code, r²SCAN single point, 6 runs (spin-polarised): from 12 s (12 atoms, 256 k-points, light settings) to 36 s (24 atoms, 128 k-points, light settings) on 16 vCPUs (AMD EPYC), summing to 1.8 min.", "Our DFT code, r²SCAN relaxation, 4 runs (spin-polarised): from 14 s (6 atoms, 486 k-points, 7 steps) to 1.8 min (24 atoms, 126 k-points, 9 steps) on 16 vCPUs (AMD EPYC), summing to 2.9 min.", "Our DFT code, r²SCAN single point (6 atoms, 484 k-points, spin-polarised, light settings): 24 s on 4 vCPUs (AMD EPYC).", "Our DFT code, r²SCAN single point with band energies (6 atoms, 1,152 k-points, bands at 241 k-points, spin-polarised): 15 s on 16 vCPUs (AMD EPYC).", "Our DFT code, r²SCAN single point with density of states (6 atoms, 200 k-points, 1,600-point k-mesh for the density of states, spin-polarised): 20 s on 4 vCPUs (AMD EPYC).", "Our DFT code, r²SCAN+SOC single point with density of states (6 atoms, 200 k-points, 1,600-point k-mesh for the density of states): 17 s on 16 vCPUs (AMD EPYC).", "Together these used 1.8 vCPU-hours."]}}